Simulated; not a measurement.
{"formula": "YFeF6", "space_group": "Fm-3m", "property": "magnetic ordering temperature, exchange couplings and magnons", "method": {"name": "r²SCAN+U (U = 2.5 eV on Fe) fit to collinear orders' energies, with a classical Monte Carlo", "program": "The DFT code and UppASD 6.0.2", "known_error": "On oxides and fluorides with a U it was mostly too low, and came within a quarter of the measured ordering temperature for 7 of 9 in our first test but only 1 of 11 in a second, where it gave 0.1 to 2 times the measured one, and it was far too high for a ferromagnetic iodide."}, "notes": ["The couplings are from the energies of collinear orders, with the relaxed crystal held. 10 runs were made, in cells of up to 32 atoms. The k-meshes have 16 to 36 points.", "The Curie–Weiss temperature is much rougher than an ordering temperature, and can have the wrong sign where couplings compete.", "A coupling's neighbours are the number of such pairs that an atom of its first site has, on average.", "With the same couplings, quantum spins S would have mean-field and Curie–Weiss temperatures (S + 1)/S times as large as these classical ones.", "With a U the couplings and magnons may still be too strong. Classical spins order too low, which can hide that in the temperature.", "The remaining notes are on the crystal's structure and ground state.", "In our tests on five chlorides and bromides, the gap in r²SCAN with a U was up to 1.5 eV too narrow. We have tested no fluoride, whose gap may be several eV too narrow.", "r²SCAN+U can choose the wrong magnetic order, or give one to a crystal that really has none."], "caution": "Some of these results are doubtful; see the notes after them.", "structure": {"cell": {"a": 8.215}, "sites": [["Y", "4a", 0, 0, 0], ["Fe", "4b", 0.5, 0.5, 0.5], ["F", "24e", 0.2644, 0, 0]], "relaxed_in": "r²SCAN+U (U = 2.5 eV on Fe)", "starting_structure": "a calculated one from the Alexandria database"}, "values": {"neel_temperature_K": 6.1, "mean_field_temperature_K": 8.3, "curie_weiss_temperature_K": -10.0, "model_keeps_the_order": true, "magnon_bandwidth_meV": 0.95, "mean_spins_with_what_they_induce_μB": {"Fe": 5.0}, "chief_couplings": [{"pair": "Fe–Fe", "distance_Å": 5.81, "neighbours": 12, "spins": "half opposed", "J_meV": -0.04}, {"pair": "Fe–Fe", "distance_Å": 8.22, "neighbours": 6, "spins": "opposed", "J_meV": -0.36}]}, "ground_state": {"method": "r²SCAN+U", "program": "dft", "energy_above_hull_meV_per_atom": 59, "magnetic_order": "antiferromagnetic"}, "notes_on_the_results": {"notes": ["They are fitted to E = −Σ J e·e over pairs of unit vectors, so a positive J favours parallel spins. There are 2 couplings, out to 8.2 Å, which take in those of longer bonds. The fit misses the energies by 0.00 meV per spin, where those energies span 2.4 meV per spin.", "All of one atom's couplings add up to: Fe +2.15 meV. In such a sum each counts as positive where it favours this order. In the model, parallel spins lie 2.4 meV per spin above this order, with the structure held.", "In the model this order is stable against every small turn, so no spiral, canting or other order lies lower.", "The order's stiffness depends on distant couplings, which stand in for all longer ones, so the Monte Carlo's figure is rough.", "The magnons are from linear spin-wave theory without anisotropy, and long waves travel at 0.68 km/s. But the long waves depend too much on distant couplings for that to be given as a value."]}, "run_times": {"this_property": ["r²SCAN+U single point, 8 runs (spin-polarised): from 12 s (16 atoms, 32 k-points) to 42 s (32 atoms, 16 k-points) on 4 vCPUs (AMD EPYC), summing to 2.9 min.", "r²SCAN+U single point, 2 runs (32 atoms, 16 k-points, spin-polarised): 7 to 9 s each on 16 vCPUs (AMD EPYC).", "UppASD, classical Heisenberg Monte Carlo temperature scan with the model's ground state and spin waves (2 spins and 18 couplings per cell, supercells of some thousands of spins): 17 s on 16 vCPUs (Intel Xeon).", "Together these used 20 vCPU-minutes."]}}